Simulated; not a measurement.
{"property": "core-level binding energies and their shifts (XPS)", "surface": "hydroxylated hexagonal La₂O₃(0001), with 10.0 OH per nm²", "species": "Hacac (acetylacetone (enol)), after a reaction on the surface. It is split into C5H7O2 (bonded to the surface's La) and H (bonded to the surface's O). Within the adsorbate 1 O–H bond opened. Within the slab 2 La–O bonds opened.", "structure_from": "r²SCAN+rVV10 in our DFT code relaxed it, after a search with a learned potential. That search was for the whole adsorbate and met this product on the way, so other products may lie lower, and the barrier to it wasn't calculated. In that functional it lies at -1.63 eV from the clean slab and the free adsorbate.", "series": ["Core levels of the products of the adsorption of Hacac on hydroxylated crystalline oxides, changing the oxide", "Core levels of the products of the adsorption of Hacac on hexagonal La₂O₃(0001), changing how the surface is ended"], "slab": "The slab was cut from the bulk crystal, with 2 layers of five planes, of which the lowest is held. Water was split on it, at places that were sought with the learned potential PET-MAD and ranked in r²SCAN+rVV10. Its top layer is an oxyhydroxide, with one OH in twelve buried. Its back is bare and relaxed. Here its cell has 62 O, 36 La, 20 H and 5 C in all, on 1.20 nm², which makes 0.83 of the added species per nm². The ending has many forms. This is the lowest that a search found in this cell, and an adsorbate may bring about a lower one. The clean face is metastable, as a rearranged form of a slab of 108 atoms lies about 0.2 eV lower in r²SCAN+rVV10.", "definition": "A binding energy is the energy that takes one electron out of that atom's core shell, with the other electrons relaxed and the nuclei held, as in the main line of an X-ray photoelectron spectrum (XPS). It counts from the clean face's vacuum level, with the substrate's own lines held where they are on the clean face, as spectra are aligned in practice. A measured spectrum counts from the sample's Fermi level, and so lies several eV lower, so it's the distances between the lines here, the substrate's included, that compare with one. A shift is this line less the other, so that a positive one is a higher binding energy. Its initial-state part is the change in the depth of the shell's Kohn–Sham level without a hole, and its final-state part is the rest, which is negative where the hole is better screened. Satellites, multiplets and vibrations are left out.", "method": "Plane-wave PAW DFT in VASP 6.6.1, in r²SCAN, HSE06 and PBEsol, all on that one structure, with a cutoff of 450 eV, real-space projectors, Gaussian smearing of 0.05 eV, the Γ point, and the Coulomb kernel cut off across the vacuum. The PAW files are O, La, H and C. Each energy is the difference of two self-consistent total energies, with and without the hole (ΔSCF). The hole is spherical and has no spin, and the rest of the core is frozen. The runs have no spin. The electron leaves the slab. Our own classical correction turns the thin slab, with a hole in every cell, into a thick solid with one hole. It treats the hole as a charge in a layered dielectric (after Komsa and Pasquarello, Phys. Rev. Lett. 110, 095505, 2013), whose permittivity is the slab's own answer to a field in r²SCAN. With a hole the bands' fillings are held, with few or no empty bands, so VASP's warnings of too few bands and of their order are expected. The energy is minimised until a step gains under 3 meV, or for at most 16 steps (twice, if those still gain over 30), in PBEsol from the ground state's orbitals, and then in each other functional from the last one's. That aims at the state which grows out of the ground state, though where the hole pulls an empty level down, electrons can drift into it. Charges are Bader's, from critic2, and count the hole's own. They're only a rough guide to a shift, since a hole makes its atom's basin swell, and the border between two atoms of one element moves easily. So a species' gain of Bader electrons overstates what the hole draws from the slab, most of all where its atom is bonded to the surface. A bond here is a distance within about 0.4 Å of the sum of two covalent radii.", "scale": "The calculation gives only differences, so each functional is made to match one measured line of each element, which no shift depends on: O 1s at 539.9 eV in H2O gas (as given by Ozaki et al., 2016); C 1s at 290.84 eV in CH4 gas (as given by Wang and Chong, 2025).", "known_errors": "Our lab check was on OH, water and small molecules on oxides, half of them on TiO₂. r²SCAN missed 14 measured shifts between two lines of one element in one sample by 0.30 eV on average, or 11% of their mean size (HSE06 by 0.31 eV and PBEsol by 0.29 eV), and by 1.1 at most, and had the right sign in 14 of the 14 of 0.2 eV or more. It missed 4 distances between lines of unlike elements by 0.34 eV on average, or 0.16% (HSE06 by 0.26 eV and PBEsol by 0.53 eV), and by 0.5 at most. That met our own marks. It had no case like this one, with such a species on this sort of substrate, so these values' errors may be larger. On the molecules by which we chose the PAW files, r²SCAN's shifts differed on average from those of all-electron PySCF, whose whole core relaxes, by 0.03 eV for O (2%; 8 molecules; 0.05 eV in the final-state part alone) and 0.05 eV for C (1%; 10 molecules; 0.03 eV in the final-state part alone). In tests on a few insulators and semiconductors, a line moved by 0.03 eV on average and 0.16 at most with the holes twice as far apart, at the same coverage (21 holes, in PBEsol); by 0.03 eV on average and 0.10 at most with a thicker slab (9 holes, in PBEsol); by 0.01 eV on average and 0.08 at most with a finer k-mesh (15 holes, in PBEsol); by 0.03 eV on average and 0.13 at most with a cutoff of 600 eV and exact projectors (9 holes, in r²SCAN). Between our thin slabs of one compound, the distance of the substrate's own lines from each other varies by up to about 0.4 eV (0.7 in SrTiO₃). No shift of a surface species from a free molecule was checked against measurements, and such a one also has the error of the face's vacuum level. The lines are for this coverage, and include the field of the species in the other cells. In three PBEsol tests outside metals, a quarter of the coverage moved a line by 0.14 to 0.37 eV, or 14 to 27% of the species' change to the vacuum level. A line also depends on its structure: bonds 0.02 Å shorter moved one molecule's Hf 4f by 0.22 eV.", "not_calculated": "La's line, which charge transfer splits in two.", "substrate": {"about": "Its own lines are of a hole on one atom near the clean slab's middle, which is only 6 Å under its outermost atoms, moved by their initial-state shifts to the mean of that element's atoms there.", "doubt": "The energy of the hole in O was slow to settle, so such a line, and the shifts from it, are less sure.", "binding_energy_eV": {"O 1s": {"r²SCAN": 532.08, "HSE06": 532.0, "PBEsol": 532.34}}, "standard_deviation_of_those_atoms'_levels_in_r²SCAN_eV": {"O": 0.11}, "electronic_permittivity_in_the_slab's_middle_in_r²SCAN": 4.2, "change_of_the_vacuum_level_from_the_clean_face's_in_r²SCAN_eV": 0.15}, "lines": [{"line": "O 1s", "atom": "O1", "which_is": "O in C5H7O2, bonded to C, and to 2 La of the surface", "atoms_like_it_with_itself": 1, "bond_lengths_ang": {"C": [1.28], "surface La": [2.6, 2.65]}, "height_over_the_clean_face's_outermost_heavy_atom_ang": 0.3, "doubt": "Its energy was slow to settle, as La₂O₃'s is without a hole too, and so is a little less sure.", "binding_energy_eV": {"r²SCAN": 535.33, "HSE06": 535.27, "PBEsol": 535.35}, "shifts": [{"from": "the substrate's own line", "eV": {"r²SCAN": 3.25, "HSE06": 3.27, "PBEsol": 3.01}, "initial-state_part_in_r²SCAN_eV": 2.21, "final-state_part_in_r²SCAN_eV": 1.04}, {"from": "free Hacac's O bonded to C", "eV": {"r²SCAN": -1.88, "HSE06": -1.91, "PBEsol": -1.98}, "initial-state_part_in_r²SCAN_eV": -0.49, "final-state_part_in_r²SCAN_eV": -1.39}], "in_r²SCAN": {"bader_charge_without_and_with_the_hole_e": [-1.27, -0.75], "species'_gain_of_bader_electrons_with_the_hole": 0.15, "correction_for_the_hole's_images_already_included_eV": 3.23}}, {"line": "C 1s", "atom": "C2", "which_is": "C in C5H7O2, bonded to O and 2 C", "atoms_like_it_with_itself": 2, "bond_lengths_ang": {"O": [1.26], "C": [1.42, 1.51]}, "height_over_the_clean_face's_outermost_heavy_atom_ang": 1.8, "doubt": "Its energy was slow to settle, as La₂O₃'s is without a hole too, and so is a little less sure.", "binding_energy_eV": {"r²SCAN": 290.9, "HSE06": 291.13, "PBEsol": 290.84}, "shifts": [{"from": "free Hacac's C bonded to O and 2 C (the mean of 2 such atoms, at 292.87 eV in r²SCAN)", "eV": {"r²SCAN": -1.97, "HSE06": -1.92, "PBEsol": -2.02}, "initial-state_part_in_r²SCAN_eV": -0.73, "final-state_part_in_r²SCAN_eV": -1.24}], "in_r²SCAN": {"bader_charge_without_and_with_the_hole_e": [0.81, -0.32], "species'_gain_of_bader_electrons_with_the_hole": 0.15, "range_of_the_like_atoms'_initial-state_shifts_from_this_one_eV": [0.0, 0.08], "correction_for_the_hole's_images_already_included_eV": 3.36}}, {"line": "O 1s", "atom": "O3", "which_is": "O in C5H7O2, bonded to C, and to La of the surface", "atoms_like_it_with_itself": 1, "bond_lengths_ang": {"C": [1.26], "surface La": [2.57]}, "height_over_the_clean_face's_outermost_heavy_atom_ang": 0.7, "doubt": "Its energy was slow to settle, as La₂O₃'s is without a hole too, and so is a little less sure.", "binding_energy_eV": {"r²SCAN": 535.09, "HSE06": 535.04, "PBEsol": 535.13}, "shifts": [{"from": "the substrate's own line", "eV": {"r²SCAN": 3.01, "HSE06": 3.04, "PBEsol": 2.79}, "initial-state_part_in_r²SCAN_eV": 1.92, "final-state_part_in_r²SCAN_eV": 1.09}, {"from": "free Hacac's O bonded to C", "eV": {"r²SCAN": -2.12, "HSE06": -2.14, "PBEsol": -2.2}, "initial-state_part_in_r²SCAN_eV": -0.78, "final-state_part_in_r²SCAN_eV": -1.34}], "in_r²SCAN": {"bader_charge_without_and_with_the_hole_e": [-1.24, -0.74], "species'_gain_of_bader_electrons_with_the_hole": 0.14, "correction_for_the_hole's_images_already_included_eV": 3.28}}, {"line": "C 1s", "atom": "C4", "which_is": "C in C5H7O2, bonded to 3 H and C", "atoms_like_it_with_itself": 2, "bond_lengths_ang": {"H": [1.09, 1.09, 1.09], "C": [1.5]}, "height_over_the_clean_face's_outermost_heavy_atom_ang": 2.3, "doubt": "Its energy was slow to settle, as La₂O₃'s is without a hole too, and so is a little less sure.", "binding_energy_eV": {"r²SCAN": 289.15, "HSE06": 289.22, "PBEsol": 289.06}, "shifts": [{"from": "free Hacac's C bonded to 3 H and C (the mean of 2 such atoms, at 291.05 eV in r²SCAN, which lie from 290.88 to 291.21)", "eV": {"r²SCAN": -1.9, "HSE06": -1.87, "PBEsol": -1.98}, "initial-state_part_in_r²SCAN_eV": -0.72, "final-state_part_in_r²SCAN_eV": -1.18}], "in_r²SCAN": {"bader_charge_without_and_with_the_hole_e": [-0.04, -1.14], "species'_gain_of_bader_electrons_with_the_hole": 0.11, "range_of_the_like_atoms'_initial-state_shifts_from_this_one_eV": [0.0, 0.12], "correction_for_the_hole's_images_already_included_eV": 3.42}}, {"line": "C 1s", "atom": "C5", "which_is": "C in C5H7O2, bonded to H and 2 C", "atoms_like_it_with_itself": 1, "bond_lengths_ang": {"H": [1.08], "C": [1.4, 1.42]}, "height_over_the_clean_face's_outermost_heavy_atom_ang": 2.3, "doubt": "Its energy was slow to settle, as La₂O₃'s is without a hole too, and so is a little less sure.", "binding_energy_eV": {"r²SCAN": 288.15, "HSE06": 288.18, "PBEsol": 288.19}, "shifts": [{"from": "free Hacac's C bonded to H and 2 C", "eV": {"r²SCAN": -1.99, "HSE06": -1.98, "PBEsol": -2.05}, "initial-state_part_in_r²SCAN_eV": -0.77, "final-state_part_in_r²SCAN_eV": -1.22}], "in_r²SCAN": {"bader_charge_without_and_with_the_hole_e": [0.0, -1.25], "species'_gain_of_bader_electrons_with_the_hole": 0.12, "correction_for_the_hole's_images_already_included_eV": 3.4}}, {"line": "O 1s", "atom": "O6", "which_is": "surface O bonded to 2 H and La", "atoms_like_it_with_itself": 1, "bond_lengths_ang": {"H": [0.97, 1.0], "La": [2.76]}, "hydrogen_bonds": ["donated to O, 2.23 Å from the H", "donated to O, 1.67 Å from the H"], "height_over_the_clean_face's_outermost_heavy_atom_ang": 0.5, "doubt": "Its energy was slow to settle, as La₂O₃'s is without a hole too, and so is a little less sure.", "binding_energy_eV": {"r²SCAN": 536.41, "HSE06": 536.42, "PBEsol": 536.25}, "shifts": [{"from": "the substrate's own line", "eV": {"r²SCAN": 4.33, "HSE06": 4.42, "PBEsol": 3.92}, "initial-state_part_in_r²SCAN_eV": 2.21, "final-state_part_in_r²SCAN_eV": 2.12}], "in_r²SCAN": {"bader_charge_without_and_with_the_hole_e": [-1.35, null], "correction_for_the_hole's_images_already_included_eV": 3.1}}], "agreement_of_the_functionals": {"shifts_whose_sign_they_agree_on": 8, "shifts_whose_sign_they_disagree_on": 0, "their_mean_span": "0.18 eV, or 7% of the shifts' mean size"}, "clean_face's_top_atoms'_binding_energies_in_r²SCAN_eV": ["O bonded to H and 2 La, 0.0 Å deep: 534.17", "O bonded to H and 3 La, 0.3 Å deep: 534.66", "O bonded to 4 La, 2.4 Å deep: 532.16", "O bonded to 6 La, 3.3 Å deep: 531.82", "O bonded to 5 La, 3.2 Å deep: 531.90"], "structure": {"about": "In Å, with z along the outward normal. The atoms with lines are numbered, and the rest of the species and the slab's nearest atoms follow.", "cell_ang": [[11.786, 0.0, 0.0], [-5.893, 10.207, 0.0], [0.0, 0.0, 26.0]], "atoms": ["O1 0.00 0.00 0.00", "C2 2.55 0.28 1.53", "O3 2.89 0.00 0.35", "C4 -1.27 0.38 1.95", "C5 1.23 0.45 1.99", "O6 -1.52 -2.95 0.19", "C 3.67 0.40 2.54", "C 0.05 0.27 1.25", "H 4.47 1.01 2.11", "H 4.09 -0.59 2.72", "H 3.36 0.82 3.49", "H 1.10 0.68 3.04", "H -1.78 -0.59 1.91", "H -1.17 0.68 3.00", "H -1.89 1.11 1.42", "H -2.12 -2.19 0.23", "H -2.13 -3.72 -0.05", "H 1.97 -1.93 -0.20", "H -2.07 3.24 0.16", "O -1.99 2.63 -0.58", "H -0.30 -5.18 -0.10", "La 1.73 0.30 -1.92", "H 1.89 2.42 0.21", "La -2.01 0.37 -1.70", "O -3.15 -4.80 -0.80", "H 0.04 -7.64 0.42", "La -0.19 -3.07 -2.24", "H -4.16 -0.66 0.49", "O 1.87 -2.13 -1.13", "O -0.14 -5.20 -1.05", "O 1.88 2.56 -0.74", "O -2.17 -1.83 -2.57", "O -3.78 -0.83 -0.38", "O -0.29 1.52 -2.72", "H -3.83 -5.10 -0.17", "H 5.40 -1.93 -0.16", "O 0.05 -7.93 -0.50", "O 3.83 0.93 -2.68", "O 5.36 -1.77 -1.11"]}, "run_times": ["the ground state of a slab in VASP, in PBEsol and then r²SCAN and then HSE06, with its answer to a field (123 atoms): 5,036 s on 16 vCPUs (AMD EPYC).", "a core hole of a slab in VASP, in PBEsol and then r²SCAN and then HSE06, 6 runs (123 atoms): 1,864 to 2,672 s each on 16 vCPUs (AMD EPYC, Intel Xeon)."]}